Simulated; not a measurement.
{"formula": "Ag2Al2Te3Se", "space_group": "C2", "property": "surface energy and band edges", "of": {"face": "(1 1 0)", "terminations": ["Se, with Al at 0.48 Å beneath it as cut", "Ag, with Te at 0.74 Å beneath it as cut"]}, "method": {"name": "r²SCAN+rVV10 on a slab, with HSE06 for the band edges that are marked so", "program": "dft", "known_error": "In our tests on ten faces, ionisation energies were on average 0.4 eV off in HSE06 and 0.8 in r²SCAN, and up to 1.1 and 1.7 too low (MgO), and seven faces' affinities 0.3 and 0.4 eV off on average, and up to 0.9 and 1.2; the surface energy is untested."}, "notes": ["The cut breaks 4.8 Ag–Se (2.67 Å), 2.4 Ag–Te (2.77 Å) and 2.4 Al–Te (2.61 Å) bonds per nm², for the two new faces together.", "The slab's two sides differ, so its energy and stress are their means, and any pair of numbers is in the order of the terminations.", "The slab is bare and stoichiometric. A learned potential (PET-OMat) chose its cut and starting positions, from which r²SCAN+rVV10 relaxed it, with its middle held. A reconstruction may have been missed.", "The remaining notes are on the crystal's structure and ground state.", "r²SCAN+rVV10 puts Cu's and Ag's filled d levels too high, so such a compound's gap is typically 0.6 to 1.1 eV too narrow, and can close.", "With spin–orbit coupling a gap in r²SCAN+rVV10 is usually too narrow, so it needn't be nearer the real one than the gap without."], "caution": "Some of these results are doubtful; see the notes after them.", "structure": {"cell": {"a": 13.175, "b": 6.289, "c": 6.218, "beta": 117.11}, "sites": [["Ag", "4c", 0.1188, 0, 0.8582], ["Al", "4c", 0.1205, 0.4774, 0.3822], ["Te", "2a", 0, 0.7102, 0], ["Te", "4c", 0.25, 0.7346, 0.7307], ["Se", "2b", 0, 0.27, 0.5]], "relaxed_in": "r²SCAN+rVV10", "starting_structure": "a calculated one from the Open Quantum Materials Database", "slab": {"atoms": 32, "thickness_A": 22.2, "surface_cell": {"a": 6.22, "b": 7.3, "gamma": 114.3}}}, "values": {"mean_surface_energy_J_per_m2": 0.45, "ionisation_energy_eV": [5.54, 5.35], "electron_affinity_eV": [3.92, 3.72], "ionisation_energy_hse06_eV": [5.84, 5.61], "electron_affinity_hse06_eV": [3.77, 3.54], "mean_tensile_surface_stress_averaged_over_directions_N_per_m": 0.0, "outer_atoms_move_out_from_slab_middle_A": [{"Se": -0.17}, {"Ag": -0.99}]}, "ground_state": {"method": "r²SCAN+rVV10", "program": "dft", "energy_above_hull_meV_per_atom": 15, "magnetic_order": "none"}, "notes_on_the_results": {"notes": ["Relaxing forms new Ag–Ag bonds of 2.90 Å.", "It moves Ag atoms by up to 1.3 Å, so the values are of a face that has rearranged, and may no longer end as it was cut.", "The values leave out spin–orbit coupling, which takes the crystal's gap from 1.63 to 1.50 eV, and can move both band edges.", "Another cut of this face gives 0.44 J/m², as the mean of its two sides."]}, "run_times": {"this_property": ["The learned potential PET-OMat, first guess at the structure, which DFT may not use (8 atoms): 11 s on 4 vCPUs (AMD EPYC).", "The learned potential PET-OMat, screening and relaxations of candidate slabs, 3 runs (at most 128 atoms): from 49 s (1 face) to 4.9 min (15 faces) on 16 vCPUs, summing to 6.7 min.", "r²SCAN+rVV10 single point, 10 runs: from 15 s (8 atoms, 60 k-points) to 59 s (32 atoms, 12 k-points, cell with vacuum) on 4 vCPUs, summing to 5.4 min.", "r²SCAN+rVV10 single point, 9 runs (12 k-points, cell with vacuum): from 19 s to 29 s (both of those: 32 atoms) on 16 vCPUs (AMD EPYC), summing to 3.6 min.", "r²SCAN+rVV10 relaxation in a fixed cell, 6 runs (9 k-points, cell with vacuum): from 28 s (24 atoms, 6 steps) to 49 s (32 atoms, 5 steps) on 16 vCPUs (AMD EPYC), summing to 3.8 min.", "r²SCAN+rVV10 relaxation in a fixed cell, 2 runs (9 k-points, cell with vacuum): 5 s (24 atoms, 6 steps) and 5 s (32 atoms, 5 steps) on one H100 GPU.", "r²SCAN+rVV10 single point with band energies, 4 runs (32 atoms, 12 k-points, bands at 20 k-points, cell with vacuum): 51 to 56 s each on 16 vCPUs (AMD EPYC), summing to 3.5 min.", "r²SCAN+rVV10 single point with band energies, 2 runs (8 atoms, bands at 1 k-point): 8 s (32 k-points) and 15 s (50 k-points) on 4 vCPUs.", "HSE06 single point with band energies (8 atoms, 50 k-points, bands at 3 k-points): 30 s on 16 vCPUs (AMD EPYC).", "HSE06 single point, 4 runs (24 atoms, 4 k-points, cell with vacuum): 5.5 to 6.2 min each on 16 vCPUs (AMD EPYC), summing to 23 min.", "Together these used 11 vCPU-hours and 10 s of an H100.", "These runs were for 4 cuts of its faces together."]}}